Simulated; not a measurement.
{"formula": "Ca2CrTaO6", "space_group": "I4/m", "property": "altermagnetism and spin splitting", "method": {"name": "r²SCAN+U (U = 1 eV on Cr)", "program": "dft", "known_error": "Its classing of a given order agreed with a second analysis for all 137 antiferromagnets in our tests, so it is as sure as the calculated order and structure."}, "notes": ["The values leave out spin–orbit coupling.", "The remaining notes are on the crystal's structure and ground state.", "In our tests on oxides, the gap in r²SCAN with a U missed measured ones by 0.5 eV on average, and was about as often too wide as too narrow.", "r²SCAN+U can choose the wrong magnetic order, or give one to a crystal that really has none."], "caution": "The crystal's structure or ground state is in some doubt; see the notes after the results.", "structure": {"cell": {"a": 5.425, "c": 7.851}, "sites": [["Ca", "4d", 0, 0.5, 0.25], ["Cr", "2a", 0, 0, 0], ["Ta", "2b", 0, 0, 0.5], ["O", "4e", 0, 0, 0.2496], ["O", "8h", 0.1885, 0.3118, 0]], "relaxed_in": "r²SCAN+U (U = 1 eV on Cr)", "starting_structure": "a calculated one from the Open Quantum Materials Database"}, "values": {"is_altermagnet": false, "largest_spin_moment_within_a_sphere_μB": 2.37}, "ground_state": {"method": "r²SCAN+U", "program": "dft", "energy_above_hull_meV_per_atom": 27, "magnetic_order": "antiferromagnetic"}, "notes_on_the_results": {"notes": ["In the calculated order, spins are parallel out to 5.42 Å, and opposed in all of the Cr–Cr pairs at 5.49 Å and in none at 7.67 Å. The real crystal's pattern can be another.", "It isn't an altermagnet, since a translation takes one spin's atoms to the other's, which makes the two spins' bands the same at every k-point. None of the orders that were searched is one.", "The remaining notes are on the crystal's structure and ground state.", "The crystal lies 27 meV per atom above another structure of this formula, one from the Materials Project in space group P2_1/c."]}}